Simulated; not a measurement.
{"title": "On β-ZrF₄(-111), one Zr atom takes 4 hfac in exchange for the surface's halide", "sort": "ligand exchange", "process": "A model of a step in thermal atomic layer etching. Materials and reagents are varied systematically, so this pair needn't be a known or workable etch.", "surface": "β-ZrF₄(-111). The reacting atom is one of the top Zr atoms, chosen for its low coordination. It starts with 6 F as neighbours, of which 1 F is terminal.", "notation": "Each energy is that of its equation's right side less the left, so it's negative where energy is released. What isn't in square brackets is a gas. hfac is hexafluoroacetylacetonate.", "series": [{"series": "On fluorides and fluorinated surfaces, a metal atom takes 4 hfac in exchange for the surface's halide", "what_changes": "the surface", "here": "β-ZrF₄(-111)"}, {"series": "On surfaces of ZrF₄, a metal atom takes 4 hfac in exchange for the surface's halide", "what_changes": "the face or the site", "here": "β-ZrF₄(-111)"}, {"series": "On β-ZrF₄(-111), one Zr atom takes 4 of an anionic ligand in exchange for the surface's halide", "what_changes": "the ligand", "here": "hfac"}, {"series": "On β-ZrF₄(-111), one Zr atom takes one hfac after another", "what_changes": "their number", "here": 4}, {"series": "On fluorides and fluorinated surfaces, a metal atom takes as many hfac as its valence", "what_changes": "the surface", "here": "β-ZrF₄(-111)"}], "method": {"slab": "The slab was cut from the crystal, at r²SCAN+rVV10's lattice, as a stoichiometric and nonpolar one whose ending the learned potential PET-MAD chose. Both its sides were relaxed in r²SCAN+rVV10 before its lowest atoms were held. For this record DFT relaxed all but the 40 held atoms of the slab's 135 (Zr₂₇F₁₀₈), in a periodic cell of 12.59 by 15.35 Å at 112° (1.80 nm²) that is 30 Å high.", "dft": "Plane-wave PAW DFT in our DFT code, with a cutoff of 570 eV (around which the plane waves fade out), the Γ point alone, Gaussian smearing of 0.02 eV and a dipole correction. Each gas is one molecule in a box, at the same cutoff. Structures were converged on r²SCAN+rVV10's own forces, to 0.03 eV/Å unless a doubt says otherwise, by our optimiser, in which a learned potential only chooses the next point. Each energy is then a single point with a search for lower electronic states, magnetic ones included. The values in HSE06-D3(BJ), rev-vdW-DF2, RPBE and ωB97M-V are such single points on r²SCAN+rVV10's structures, and not those methods' own minima or saddles. RPBE has no dispersion term, so can put a state that dispersion binds, as it does a large adsorbed molecule, far too high.", "search": "Each changed surface was searched with the potential PET-MAD-S 1.6, learned from r²SCAN without spin, with D3(BJ) added, in 432 to 576 relaxations from random starts, short hot dynamics, ligands placed anew and hops of anions. Only forms in which every ligand is whole and bonded to the reacting atom, and no other metal atom has moved by over 1.6 Å, were counted. Those counts include a deeper search, from new starts and with more moves of anions, for the surface with 3 hfac on its Zr atom and 3 F fewer, the surface with 4 hfac on its Zr atom and 4 F fewer and the surface without its Zr atom and 4 F. The vacancy was also searched without the limit on moves, which gained 0.1 eV at most. Molecules' shapes and spins were searched with the learned potential OrbMol-v2. DFT relaxed the lowest one or few of each, and its own lowest is given. A lower form may exist.", "crystal": "The bulk crystal is ZrF₄ in the space group C2/c, relaxed in r²SCAN+rVV10, with a 3×3×4 mesh of k-points."}, "known_errors": ["This sort missed our check against the temperatures at which chlorosilanes and TiCl₄ begin to etch fluoride powders, which tests only an order. Over 17 cases, the energy of an atom's whole removal from one flat face in r²SCAN+rVV10 put 28 of 38 like pairs (74%) in the measured order, where the mark was 75% and chance gives 50%. Those cases rest on seven slabs, and no other ligand or sort of surface was tested.", "A search with twice the effort and another seed led DFT to a form of one of the changed surfaces over 0.1 eV lower in 11 of 46 repeated cases (by up to 1.33 eV). Those repeats were made without any deeper search. On halides, slabs with 1.5 to 2.1 times the atoms changed 12 cases' energies by 0.076 eV on average (2.1% of their mean size), and by at most 0.22. VASP, on the same structures and where it found the same total moments, changed 26 cases' energies by 0.035 eV on average (1.3% of their mean size), and by at most 0.18. A finer k-mesh changed 24 cases' energies by 0.007 eV on average (0.2% of their mean size), and by at most 0.08.", "With two or more ligands on the atom, one search alone can miss a far lower form. ", "Molecules and crystals passed our check of the changes between like cases, against measured or tabulated enthalpies, which include the vibrations that these energies lack. r²SCAN+rVV10's mean errors, with their shares of the enthalpies' mean size, were 0.17 eV (5%) for 19 sublimations of halides, 0.10 eV (9%) for 13 gaseous dimers and adducts, 0.31 eV (33%) for 9 gas reactions that each exchange two to four F for Cl (half of it from InF₃ alone) and 0.33 eV (35%) for 4 reactions that form gaseous acetylacetonates. In the first two groups its values mostly lie above the enthalpies. On r²SCAN+rVV10's structures the four shares were 4, 8, 50 and 52% in HSE06-D3(BJ); 11, 10, 39 and 46% in rev-vdW-DF2; 43, 42, 41 and 53% in RPBE; 4, 5, 35 and 24% in ωB97M-V.", "Energies are electronic ones, extrapolated to no smearing, with no zero-point, thermal or entropy terms and no spin–orbit coupling. They hold for this slab and coverage, and the slab's size wasn't varied for this case.", "These are differences between minima. No barrier was calculated, nor any decomposition of the ligands, and each gas is the one written molecule, though some would condense or form larger ones."], "doubts": ["Some of these results are doubtful; see the notes after them."], "values": [{"quantity": "energy to take up the last ligand from its acid", "definition": "[the surface with 3 hfac on its Zr atom and 3 F fewer] + Hhfac → [the surface with 4 hfac on its Zr atom and 4 F fewer] + HF", "eV": {"r²SCAN+rVV10": 1.03, "HSE06-D3(BJ)": 0.75, "rev-vdW-DF2": 0.71, "RPBE": 0.1, "ωB97M-V": 1.09}, "agreement": "The 4 methods with dispersion agree on the sign, and span 0.38 eV, or 37% of r²SCAN+rVV10's value. RPBE, without dispersion, has the same sign as r²SCAN+rVV10."}, {"quantity": "energy for the atom to leave with its ligands", "definition": "[the surface with 4 hfac on its Zr atom and 4 F fewer] → [the surface without its Zr atom and 4 F] + Zr(hfac)₄", "eV": {"r²SCAN+rVV10": 1.21, "HSE06-D3(BJ)": 1.1, "rev-vdW-DF2": 0.83, "RPBE": -0.85, "ωB97M-V": 1.07}, "agreement": "The 4 methods with dispersion agree on the sign, and span 0.38 eV, or 31% of r²SCAN+rVV10's value. RPBE, without dispersion, has the opposite sign to r²SCAN+rVV10."}, {"quantity": "energy for the atom to leave as its plain halide", "definition": "[the starting surface] → [the surface without its Zr atom and 4 F] + ZrF₄", "eV": {"r²SCAN+rVV10": 2.75, "HSE06-D3(BJ)": 2.41, "rev-vdW-DF2": 2.02, "RPBE": 0.52, "ωB97M-V": 2.74}, "agreement": "The 4 methods with dispersion agree on the sign, and span 0.73 eV, or 27% of r²SCAN+rVV10's value. RPBE, without dispersion, has the same sign as r²SCAN+rVV10."}, {"quantity": "energy of the whole removal from this site", "definition": "[the starting surface] + 4 Hhfac → [the surface without its Zr atom and 4 F] + Zr(hfac)₄ + 4 HF", "eV": {"r²SCAN+rVV10": 2.14, "HSE06-D3(BJ)": 2.01, "rev-vdW-DF2": 1.82, "RPBE": 1.93, "ωB97M-V": 1.95}, "agreement": "The 4 methods with dispersion agree on the sign, and span 0.32 eV, or 15% of r²SCAN+rVV10's value. RPBE, without dispersion, has the same sign as r²SCAN+rVV10."}, {"quantity": "energy of the whole removal from the bulk crystal", "definition": "[one Zr atom's share of the bulk crystal] + 4 Hhfac → Zr(hfac)₄ + 4 HF", "eV": {"r²SCAN+rVV10": 1.99, "HSE06-D3(BJ)": 1.88, "rev-vdW-DF2": 1.69, "RPBE": 1.78, "ωB97M-V": 1.83}, "agreement": "The 4 methods with dispersion agree on the sign, and span 0.30 eV, or 15% of r²SCAN+rVV10's value. RPBE, without dispersion, has the same sign as r²SCAN+rVV10."}], "notes": ["In the search for the surface with 3 hfac on its Zr atom and 3 F fewer, the learned potential met a form 0.36 eV below its own lowest, in which a ligand was no longer bonded to the reacting atom, and which DFT didn't calculate. That form was passed over, so the state may be metastable.", "With 3 hfac, the Zr atom has moved 2.3 Å from its site, and is already partly removed.", "With 4 hfac, the Zr atom has moved 4.6 Å from its site, and is already partly removed."], "states": {"about": "All of these are r²SCAN+rVV10's, unless a key names another method. An atom's number is its place in the cell, and a bonded neighbour is any atom within about 1.3 times the sum of the covalent radii. A slab's gap and edges are those of the whole thin slab at its k-points, surface states and underside included, so they aren't the material's own. Where a molecule has no bound empty level, its LUMO is a state of its box. The dipole is the whole cell's, and is positive where its positive end is on top. Numbers differ from state to state. Positions are those of the reacting atom, its ligands and their bonded neighbours, or of the atoms around a vacancy, with the vacuum along +z.", "each": [{"state": "the starting surface", "formula": "Zr₂₇F₁₀₈", "bonded_neighbours_Å": {"Zr17": "F112 1.88, F49 1.99, F70 2.06, F61 2.09, F73 2.10, F77 2.11"}, "bonds_that_tie_it_to_the_surface_Å": {"Zr17": [1.99, 2.06, 2.09, 2.1, 2.11]}, "bader_charges_e": {"Zr17": 2.89}, "gap_eV": {"r²SCAN+rVV10": 5.53, "HSE06-D3(BJ)": 7.02}, "band_edges_from_the_vacuum_eV": {"r²SCAN+rVV10": {"highest_filled": -10.1, "lowest_empty": -4.57}, "HSE06-D3(BJ)": {"highest_filled": -11.23, "lowest_empty": -4.21}}, "dipole_e_Å": 0.5, "positions_Å": "Zr17 1.14 2.70 14.74; F49 -0.49 1.56 14.67; F61 -0.09 4.36 14.44; F70 2.49 1.14 14.52; F73 2.74 4.02 14.41; F77 0.91 2.79 12.64; F112 1.22 2.90 16.60"}, {"state": "the surface with 3 hfac on its Zr atom and 3 F fewer", "formula": "Zr₂₇C₁₅H₃O₆F₁₂₃", "other_starts_relaxed_by_dft_lie_higher_by_eV": [0.31, 0.31, 0.34, 0.35], "bonded_neighbours_Å": {"Zr17": "F61 2.10, F73 2.19, F70 2.19, O173 2.14, O161 2.17, O159 2.17, O147 2.17, O133 2.19"}, "bonds_that_tie_it_to_the_surface_Å": {"Zr17": [2.1, 2.19, 2.19]}, "ligands'_bonds_to_metal_atoms_Å": ["hfac: O133–Zr17 2.19, O145–Zr10 2.12", "hfac: O147–Zr17 2.17, O159–Zr17 2.17", "hfac: O161–Zr17 2.17, O173–Zr17 2.14"], "rise_from_its_starting_place_Å": 1.29, "bader_charges_e": {"Zr17": 2.82, "O133": -1.24, "O145": -1.22, "O147": -1.21, "O159": -1.22, "O161": -1.2, "O173": -1.21, "sum over the ligands": -2.0}, "gap_eV": {"r²SCAN+rVV10": 2.9, "HSE06-D3(BJ)": 3.72}, "dipole_e_Å": 1.49}, {"state": "the surface with 4 hfac on its Zr atom and 4 F fewer", "formula": "Zr₂₇C₂₀H₄O₈F₁₂₈", "other_starts_relaxed_by_dft_lie_higher_by_eV": [0.0, 0.02, 0.08], "bonded_neighbours_Å": {"Zr17": "8 O at 2.15 to 2.22"}, "bonds_that_tie_it_to_the_surface_Å": {"Zr17": "none"}, "ligands'_bonds_to_metal_atoms_Å": ["hfac: O132–Zr17 2.19, O144–Zr17 2.20", "hfac: O146–Zr17 2.17, O158–Zr17 2.21", "hfac: O160–Zr17 2.22, O172–Zr17 2.16", "hfac: O174–Zr17 2.15, O186–Zr17 2.22"], "rise_from_its_starting_place_Å": 3.92, "bader_charges_e": {"Zr17": 2.77, "O132": -1.21, "O144": -1.2, "O146": -1.2, "O158": -1.19, "O160": -1.2, "O172": -1.21, "O174": -1.19, "O186": -1.21, "sum over the ligands": -2.78}, "gap_eV": {"r²SCAN+rVV10": 2.98, "HSE06-D3(BJ)": 3.81}, "band_edges_from_the_vacuum_eV": {"r²SCAN+rVV10": {"highest_filled": -7.49, "lowest_empty": -4.51}, "HSE06-D3(BJ)": {"highest_filled": -7.99, "lowest_empty": -4.18}}, "dipole_e_Å": 0.37, "positions_Å": "Zr17 2.23 0.62 18.65; O132 0.34 1.64 19.05; C133 -0.74 1.31 19.61; C134 -1.88 2.31 19.37; F135 -1.63 3.45 20.02; F136 -3.06 1.84 19.80; F137 -1.99 2.58 18.07; C138 -0.94 0.20 20.42; C139 0.13 -0.63 20.72; C140 -0.09 -1.83 21.65; F141 -0.18 -2.95 20.90; F142 -1.23 -1.73 22.35; F143 0.92 -1.98 22.50; O144 1.30 -0.54 20.28; H145 -1.91 0.02 20.86; O146 3.55 0.72 20.37; C147 4.72 1.15 20.53; C148 5.14 1.20 22.01; F149 4.30 1.97 22.70; F150 5.11 -0.03 22.54; F151 6.38 1.69 22.17; C152 5.62 1.54 19.56; C153 5.29 1.43 18.21; C154 6.32 1.85 17.15; F155 7.46 2.28 17.68; F156 6.61 0.82 16.33; F157 5.82 2.84 16.39; O158 4.20 1.02 17.73; H159 6.60 1.90 19.84; O160 0.72 -0.68 17.67; C161 0.57 -1.93 17.65; C162 -0.80 -2.38 17.14; F163 -1.78 -1.84 17.87; F164 -0.95 -3.71 17.17; F165 -0.98 -1.99 15.86; C166 1.50 -2.89 18.03; C167 2.79 -2.48 18.34; C168 3.88 -3.54 18.62; F169 4.27 -3.44 19.90; F170 3.45 -4.78 18.41; F171 4.95 -3.32 17.84; O172 3.21 -1.30 18.43; H173 1.27 -3.93 17.96; O174 1.77 1.52 16.76; C175 1.56 2.71 16.39; C176 0.90 2.79 15.02; F177 1.63 2.30 14.02; F178 0.58 4.06 14.67; F179 -0.23 2.07 15.06; C180 1.81 3.87 17.11; C181 2.40 3.80 18.37; C182 2.86 5.10 19.05; F183 4.17 5.26 18.83; F184 2.22 6.17 18.57; F185 2.66 5.04 20.37; O186 2.66 2.76 19.03; H187 1.62 4.83 16.67"}, {"state": "Hhfac", "formula": "C₅H₂O₂F₆", "bonded_neighbours_Å": {"H1": "O14 1.01"}, "bader_charges_e": {"H1": 0.65, "O14": -1.16}}, {"state": "HF", "formula": "HF", "bonded_neighbours_Å": {"H1": "F2 0.92"}, "bader_charges_e": {"H1": 0.72, "F2": -0.72}}, {"state": "the surface without its Zr atom and 4 F", "formula": "Zr₂₆F₁₀₄", "other_starts_relaxed_by_dft_lie_higher_by_eV": [0.15, 0.15, 0.18, 0.33], "bonded_neighbours_Å": {"F58": "Zr11 1.89", "F73": "Zr9 2.07, Zr12 2.27", "F67": "Zr14 1.88", "F107": "Zr10 1.88", "Zr11": "F58 1.89, F71 2.02, F105 2.02, F70 2.05, F44 2.08, F59 2.09", "Zr10": "F107 1.88, F55 2.07, F75 2.08, F56 2.09, F57 2.11, F52 2.13, F110 2.28", "Zr5": "F113 1.87, F95 1.99, F102 2.05, F40 2.07, F38 2.07, F94 2.14", "Zr12": "8 F at 2.07 to 2.27"}, "gap_eV": {"r²SCAN+rVV10": 5.57, "HSE06-D3(BJ)": 7.06}, "dipole_e_Å": 0.59, "positions_Å": "Zr5 -2.68 0.66 13.76; Zr10 4.08 5.87 13.94; Zr11 -1.80 5.21 13.11; Zr12 3.36 3.15 10.77; F58 -1.34 3.99 14.48; F67 3.82 1.12 14.95; F73 1.38 3.25 11.87; F107 3.25 5.22 15.50"}, {"state": "Zr(hfac)₄", "formula": "ZrC₂₀H₄O₈F₂₄", "bonded_neighbours_Å": {"Zr1": "8 O at 2.16 to 2.20"}, "bader_charges_e": {"Zr1": 2.77, "O2": -1.2, "O14": -1.2, "O16": -1.21, "O28": -1.21, "O30": -1.21, "O42": -1.21, "O44": -1.2, "O56": -1.2}, "homo_lumo_gap_eV": {"r²SCAN+rVV10": 3.01, "HSE06-D3(BJ)": 3.83}, "positions_Å": "Zr1 10.55 10.51 11.14; O2 10.20 9.65 9.14; C3 10.80 8.77 8.48; C4 10.19 8.54 7.09; F5 8.91 8.17 7.21; F6 10.22 9.68 6.39; F7 10.83 7.60 6.39; C8 11.93 8.05 8.86; C9 12.52 8.25 10.10; C10 13.76 7.45 10.49; F11 14.78 8.28 10.75; F12 14.15 6.61 9.52; F13 13.52 6.73 11.59; O14 12.14 9.05 11.00; H15 12.36 7.33 8.18; O16 8.82 11.07 12.37; C17 8.01 10.42 13.07; C18 7.16 11.31 14.00; F19 6.23 10.61 14.66; F20 7.97 11.89 14.91; F21 6.55 12.27 13.31; C22 7.83 9.04 13.09; C23 8.56 8.26 12.21; C24 8.32 6.74 12.15; F25 9.45 6.09 12.44; F26 7.94 6.39 10.92; F27 7.38 6.34 13.01; O28 9.44 8.65 11.40; H29 7.09 8.60 13.73; O30 11.23 12.36 12.07; C31 11.38 12.74 13.26; C32 11.60 14.26 13.39; F33 12.67 14.62 12.69; F34 10.54 14.91 12.90; F35 11.77 14.64 14.66; C36 11.38 11.94 14.40; C37 11.26 10.56 14.26; C38 11.31 9.67 15.50; F39 11.57 10.36 16.62; F40 10.12 9.06 15.66; F41 12.24 8.72 15.36; O42 11.09 9.93 13.19; H43 11.52 12.38 15.37; O44 12.10 11.39 9.85; C45 12.07 12.26 8.95; C46 13.43 12.50 8.28; F47 13.84 11.36 7.70; F48 14.34 12.85 9.19; F49 13.38 13.45 7.34; C50 10.96 12.98 8.51; C51 9.71 12.77 9.10; C52 8.50 13.58 8.60; F53 7.55 12.75 8.16; F54 8.82 14.42 7.60; F55 7.99 14.30 9.60; O56 9.42 11.98 10.03; H57 11.06 13.70 7.72"}, {"state": "ZrF₄", "formula": "ZrF₄", "bonded_neighbours_Å": {"Zr1": "F5 1.90, F3 1.90, F2 1.90, F4 1.90"}, "bader_charges_e": {"Zr1": 2.75, "F5": -0.69}}]}, "notes_on_the_results": {"doubts": ["In the surface with 4 hfac on its Zr atom and 4 F fewer the ligands come within 2.9 Å of their periodic images, so its energy is that of a crowded layer."]}, "run_times": ["r²SCAN+rVV10 relaxation in our DFT code, with the learned potential PET-MAD choosing the steps, 20 runs (130 to 187 atoms): 48 to 342 s each on 16 vCPUs (AMD EPYC, Intel Xeon).", "r²SCAN+rVV10 single point in our DFT code, with a search for lower electronic states, 20 runs (130 to 187 atoms): 89 to 698 s each on 16 vCPUs (AMD EPYC, Intel Xeon).", "search for low forms with the learned potential PET-MAD and D3(BJ), 11 runs (130 to 187 atoms): 2,089 to 6,938 s each on 16 vCPUs (AMD EPYC, Intel Xeon).", "search for low forms with the learned potential PET-MAD and D3(BJ) (135 atoms): 2,997 s on 32 vCPUs (AMD EPYC).", "rev-vdW-DF2 single point in our DFT code, with a search for lower electronic states, 5 runs (130 to 187 atoms): 48 to 213 s each on 16 vCPUs (AMD EPYC, Intel Xeon).", "RPBE single point in our DFT code, with a search for lower electronic states, 5 runs (130 to 187 atoms): 39 to 175 s each on 16 vCPUs (AMD EPYC, Intel Xeon).", "HSE06-D3(BJ) single point in our DFT code, with a search for lower electronic states, 3 runs (130 to 135 atoms): 20 to 23 s each on one H200.", "ωB97M-V single point in our DFT code, with a search for lower electronic states (135 atoms): 58 s on one H100.", "HSE06-D3(BJ) single point in our DFT code, with a search for lower electronic states, 2 runs (174 to 187 atoms): 834 to 2,205 s each on 16 vCPUs (Intel Xeon).", "a run of our DFT code that needed more memory, 2 runs (174 to 187 atoms): 796 to 1,147 s each on 16 vCPUs (AMD EPYC).", "ωB97M-V single point in our DFT code, with a search for lower electronic states, 2 runs (174 to 187 atoms): 2,930 to 4,509 s each on 32 vCPUs (AMD EPYC 9755, Intel Xeon).", "search for a molecule's low forms with the learned potential OrbMol-v2, 4 runs (2 to 57 atoms): 13 to 779 s each on 8 vCPUs (AMD EPYC, Intel Xeon).", "r²SCAN+rVV10 relaxation of a molecule in our DFT code, with the learned potential OrbMol-v2 choosing the steps, 4 runs (2 to 57 atoms): 12 to 97 s each on 16 vCPUs (AMD EPYC).", "r²SCAN+rVV10 single point of a molecule in our DFT code, with a search for lower electronic states, 2 runs (15 to 57 atoms): 29 to 114 s each on 16 vCPUs (AMD EPYC).", "rev-vdW-DF2 single point of a molecule in our DFT code, with a search for lower electronic states, 2 runs (15 to 57 atoms): 20 to 62 s each on 16 vCPUs (AMD EPYC).", "RPBE single point of a molecule in our DFT code, with a search for lower electronic states, 2 runs (15 to 57 atoms): 13 to 34 s each on 16 vCPUs (AMD EPYC).", "HSE06-D3(BJ) single point of a molecule in our DFT code, with a search for lower electronic states, 3 runs (5 to 57 atoms): 12 to 19 s each on one H200.", "ωB97M-V single point of a molecule in our DFT code, with a search for lower electronic states, 2 runs (5 to 15 atoms): 14 to 22 s each on one H200.", "r²SCAN+rVV10 single point of a molecule in our DFT code, with a search for lower electronic states, 2 runs (2 to 5 atoms): 32 to 44 s each on 8 vCPUs (AMD EPYC).", "rev-vdW-DF2 single point of a molecule in our DFT code, with a search for lower electronic states, 2 runs (2 to 5 atoms): 18 to 20 s each on 8 vCPUs (AMD EPYC).", "RPBE single point of a molecule in our DFT code, with a search for lower electronic states, 2 runs (2 to 5 atoms): 9 to 12 s each on 8 vCPUs (AMD EPYC).", "HSE06-D3(BJ) single point of a molecule in our DFT code, with a search for lower electronic states (2 atoms): 19 s on 8 vCPUs (AMD EPYC).", "ωB97M-V single point of a molecule in our DFT code, with a search for lower electronic states (2 atoms): 66 s on 8 vCPUs (AMD EPYC).", "ωB97M-V single point in our DFT code, with a search for lower electronic states, 2 runs (130 atoms): 57 to 63 s each on one H200.", "ωB97M-V single point of a molecule in our DFT code, with a search for lower electronic states (57 atoms): 56 s on one H100.", "r²SCAN+rVV10 single point of the bulk crystal in our DFT code, with a search for lower electronic states (30 atoms): 18 s on 16 vCPUs (AMD EPYC).", "rev-vdW-DF2 single point of the bulk crystal in our DFT code, with a search for lower electronic states (30 atoms): 11 s on 16 vCPUs (AMD EPYC).", "RPBE single point of the bulk crystal in our DFT code, with a search for lower electronic states (30 atoms): 10 s on 16 vCPUs (AMD EPYC).", "HSE06-D3(BJ) single point of the bulk crystal in our DFT code, with a search for lower electronic states (30 atoms): 23 s on one H200.", "ωB97M-V single point of the bulk crystal in our DFT code, with a search for lower electronic states (30 atoms): 36 s on one H200."]}